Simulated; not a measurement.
{"formula": "ZrFe5Al7", "space_group": "Imm2", "property": "magnetocrystalline anisotropy and orbital moments", "method": {"name": "r²SCAN with spin–orbit coupling, in the projected form, by second variation, summed by tetrahedra, without the spins' canting", "program": "dft", "known_error": "On 20 ferromagnetic metals in our tests, given their measured structures and orders, it had the measured easy direction for 16 and the anisotropy constant within a factor of two for 10, but another order can reverse its sign. r²SCAN has no unique form for spins that can tilt. On 60 random magnets with small cells, in the DFT code but with smearing, older PAW data and coarser k-meshes, the spin–orbit part in its multicollinear form, which we trust less, differed from the projected form's by a median of 21%, and had the other sign for 6."}, "notes": ["The anisotropy field is 2K/M, the magnetic hardness is √(K/μ₀M²), and the bound on the energy product is for a coercivity as large as that field.", "The anisotropy is for 0 K, and includes the dipolar energy. We haven't tested the orbital moments against measurements.", "An element's sites are numbered as they come in the structure.", "The remaining notes are on the crystal's structure and ground state.", "r²SCAN can give a metal moments that are too large, or that the real one lacks, and can choose the wrong order."], "structure": {"cell": {"a": 4.944, "b": 8.579, "c": 8.588}, "sites": [["Zr", "2a", 0, 0, 0], ["Fe", "2b", 0, 0.5, 0.2714], ["Fe", "8e", 0.2495, 0.2505, 0.7533], ["Al", "2a", 0, 0, 0.3429], ["Al", "2a", 0, 0, 0.6666], ["Al", "2b", 0, 0.5, 0.727], ["Al", "4d", 0, 0.2955, 0.4986], ["Al", "4d", 0, 0.3406, 0.0084]], "relaxed_in": "r²SCAN", "starting_structure": "a calculated one, made by putting other elements into a structure from the Materials Project or the Crystallography Open Database and relaxing it with the learned potential PET-OMat"}, "values": {"anisotropy_constant_MJ_per_m3": 0.44, "anisotropy_energy_meV_per_magnetic_atom": 0.1, "easy_axis": "c", "hard_axis": "a", "direction_is_clear_of_the_k_point_error": true, "anisotropy_field_T": 1.7, "magnetic_hardness_parameter": 1.15, "bound_on_the_energy_product_kJ_per_m3": 84, "spin_magnetisation_T": 0.65, "orbital_moments_μB": {"spins along c": {"Zr": -0.015, "Fe1": 0.059, "Fe2": 0.055, "Al1": -0.003, "Al2": -0.003, "Al3": -0.002, "Al4": 0.001, "Al5": 0.0}, "spins along b": {"Zr": -0.016, "Fe1": 0.049, "Fe2": 0.049, "Al1": -0.001, "Al2": -0.001, "Al3": 0.0, "Al4": -0.002, "Al5": -0.002}}}, "ground_state": {"method": "r²SCAN", "program": "dft", "energy_above_hull_meV_per_atom": 0, "magnetic_order": "ferromagnetic"}, "notes_on_the_results": {"notes": ["Spin–orbit coupling is added to the collinear state by second variation. In r²SCAN the spin moments within atomic spheres are Zr −0.18, Fe1 2.67, Fe2 2.15, Al1 −0.05, Al2 −0.04, Al3 −0.05, Al4 −0.06, Al5 −0.05 μB.", "The easiest direction is c. Spins along b cost 0.101 meV per magnetic atom more, and along a, the hardest, 0.124. The barrier between the first two is K = 0.44 MJ/m³, to within about 0.04 from the k-points and how they are summed.", "In meV per magnetic atom, the energy along b less that along c is made of +0.132 from spin–orbit coupling in second variation with smearing, +0.000 from removing the smearing and −0.031 from the dipolar fields between the atoms (without a sample's shape). Half the change in each element's spin–orbit energy is Zr −0.001, Fe +0.132, Al −0.001. That splits what two elements cause together equally between them, and would add up to the first part if second order were exact.", "Orbital moments are means over a site's atoms, projected on orthogonalised (Löwdin) atomic orbitals, in second variation, and positive where parallel to the atom's spin.", "The dipolar part is summed over the spin density of the run without spin–orbit coupling. It leaves out each atom's field on itself, taking an atom to be all the points that lie nearest to it.", "In its projected form, r²SCAN sees the spin density only along the direction that is being tested, so a tilt of the spins away from that direction has no exchange field. Symmetry lets the spins cant when they lie along some of these directions. The projected form leaves out the energy of that canting, which can exceed the whole anisotropy, and reverse its sign.", "The finest k-mesh has 2,592 points. The directions' energies are summed on it by tetrahedra, which have no smearing but converge more slowly with the k-mesh. The density, the spin and orbital moments and the elements' shares have a Gaussian smearing of 0.1 eV. The PAW data and the cutoff, of 561 eV, are the defaults of the DFT code."]}, "run_times": {"this_property": ["r²SCAN single point (13 atoms, 324 k-points, spin-polarised): 55 s on 4 vCPUs (Intel Xeon).", "NumPy and SciPy, dipolar sum over the spin density: 7 s on 4 vCPUs (Intel Xeon).", "r²SCAN single point with force-theorem magnetic anisotropy, continued from the converged state (13 atoms, 324 k-points, 2,592-point k-mesh for the non-self-consistent bands, spin-polarised): 10 min on 4 vCPUs (Intel Xeon).", "Together these used 44 vCPU-minutes."]}}